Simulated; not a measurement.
{"formula": "Ti4C3As", "space_group": "P6_3/mmc", "property": "electric field gradients and quadrupole couplings", "method": {"name": "r²SCAN", "program": "dft", "known_error": "In our tests on 74 crystals, 83 quadrupole couplings of various elements lay typically 10% from the measured ones, and within 25% four times in five, though small ones can be far off."}, "notes": ["The gradients are for atoms at rest. Vzz is the tensor's principal value of largest size. A coupling is the size of eQVzz/h, for the isotope's tabulated quadrupole moment Q (Stone, IAEA, INDC(NDS)-0833, 2021). A site's number counts its element's sites in the structure's order."], "caution": "Some of these results are doubtful; see the notes after them.", "values": {"sites": {"Ti1": {"Vzz_1e21_V_per_m2": 1.28, "asymmetry": 0.0, "isotope": "49Ti", "quadrupole_coupling_size_MHz": 7.63, "highest_NQR_line_MHz": 1.64}, "Ti2": {"Vzz_1e21_V_per_m2": -0.01}, "C1": {"Vzz_1e21_V_per_m2": 0.44, "asymmetry": 0.0}, "C2": {"Vzz_1e21_V_per_m2": 0.36, "asymmetry": 0.0}, "As": {"Vzz_1e21_V_per_m2": -11.9, "asymmetry": 0.0, "Vzz_axis": "along c", "isotope": "75As", "quadrupole_coupling_size_MHz": 89.7, "highest_NQR_line_MHz": 44.9}}}, "structure": {"cell": {"a": 3.136, "c": 21.914}, "sites": [["Ti", "4e", 0, 0, 0.1633], ["Ti", "4f", "1/3", "2/3", 0.0545], ["C", "2a", 0, 0, 0], ["C", "4f", "1/3", "2/3", 0.6146], ["As", "2c", "1/3", "2/3", 0.25]], "relaxed_in": "r²SCAN", "starting_structure": "a calculated one from the Open Quantum Materials Database"}, "ground_state": {"method": "r²SCAN", "program": "dft", "energy_above_hull_meV_per_atom": 2, "magnetic_order": "none"}, "notes_on_the_results": {"notes": ["By Löwdin's projections, As's p orbital along the axis of Vzz holds 1.38 electrons, and the two across it 1.20 each on average. These counts move charge from anions to cations, so they compare only between sites with like neighbours, and to about 0.03 electron. In our tests an imbalance of under 0.2 electron followed the gradient poorly.", "At Ti1, Ti2, C1 and C2, a coarser mesh of k-points may change the gradient by up to a quarter, or by 0.04 × 10²¹ V/m² where it is small.", "At Ti2 the asymmetry comes out as 0.00, and 49Ti's coupling and highest NQR line as 0.05 and 0.011 MHz. Only Vzz is given as a value, and it shows only that the gradient is near zero, since in a metal so small a one may be mostly the k-mesh's noise."]}, "run_times": {"this_property": ["r²SCAN single point with electric field gradients (16 atoms, 1,200 k-points): 10 s on 16 vCPUs (AMD EPYC).", "r²SCAN single point with electric field gradients (16 atoms, 768 k-points): 18 s on 4 vCPUs (AMD EPYC).", "r²SCAN single point (16 atoms, 768 k-points): 27 s on 4 vCPUs (AMD EPYC).", "Together these used 5.7 vCPU-minutes."]}}